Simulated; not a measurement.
{"formula": "GaCrCl2F", "space_group": "P4/mmm", "property": "magnetocrystalline anisotropy and orbital moments", "method": {"name": "r²SCAN with spin–orbit coupling, in the projected form, by second variation", "program": "dft", "known_error": "Our tests hardly cover such a crystal, and so don't give its error. r²SCAN has no unique form for spins that can tilt. On 60 random magnets with small cells, in the DFT code but with older PAW data and coarser k-meshes, the spin–orbit part in its multicollinear form, which we trust less, differed from the projected form's by a median of 21%, and had the other sign for 6. In the projected form, second variation came within 10% of self-consistent runs for 56 of the 58 of those that had both."}, "notes": ["These values belong to the calculated collinear order, which may well not be the real one, and another order would have others.", "Spin–orbit coupling is added to the collinear state by second variation. In r²SCAN the spin moments within atomic spheres are Cr ±3.02 μB. This calculation leaves out the U, so its moments and gap differ from the ground state's. Without spin–orbit coupling, and on a rough k-mesh, the gap is about 0.7 eV.", "None of the insulators with first-row d³ or high-spin d⁵ ions that we set against measurement had a measured anisotropy over 0.3 meV per magnetic atom. Where the calculated one was larger, PBE and r²SCAN have differed by as much as a factor of two or three.", "The anisotropy is for 0 K, and includes the dipolar energy. We haven't tested the orbital moments against measurements.", "The remaining notes are on the crystal's structure and ground state.", "In our tests on five chlorides and bromides, the gap in r²SCAN with a U was up to 1.5 eV too narrow. We have tested no fluoride, whose gap may be several eV too narrow.", "r²SCAN+U can choose the wrong magnetic order, or give one to a crystal that really has none."], "caution": "Some of these results are doubtful; see the notes after them.", "values": {"anisotropy_constant_MJ_per_m3": -0.67, "anisotropy_energy_meV_per_magnetic_atom": -0.43, "easy_plane_at_right_angles_to": "c", "direction_is_clear_of_the_known_error": null, "orbital_moments_μB": {"spins along c": {"Cr": 0.001}, "spins along b": {"Cr": -0.027}}}, "structure": {"cell": {"a": 5.131, "c": 3.884}, "sites": [["Ga", "1a", 0, 0, 0], ["Cr", "1d", 0.5, 0.5, 0.5], ["Cl", "2e", 0, 0.5, 0.5], ["F", "1c", 0.5, 0.5, 0]], "relaxed_in": "r²SCAN+U (U = 1 eV on Cr)", "starting_structure": "a calculated one from the Alexandria database"}, "ground_state": {"method": "r²SCAN+U", "program": "dft", "energy_above_hull_meV_per_atom": 115, "magnetic_order": "antiferromagnetic", "kind_of_order_is_decided_in_this_method": false}, "notes_on_the_results": {"notes": ["In the calculated order, spins are opposed in all of the Cr–Cr pairs at 3.88 Å and in half at 5.13 Å. The real crystal's pattern can be another.", "These values may be far off, even in sign, since it is an insulator whose Cr has 4 of one spin's d orbitals, and none of the other's, over 80% full.", "The spins come out lying in the plane at right angles to c. Along c they cost 0.43 meV per magnetic atom more, so K = −0.67 MJ/m³. The order has less symmetry than the crystal, and this is for the domain whose spins are reversed by the shortest step along b and kept by that along a.", "In meV per magnetic atom, the energy along b less that along c is made of −0.42 from spin–orbit coupling in second variation and −0.01 from the dipolar fields between the atoms (without a sample's shape). Half the change in each element's spin–orbit energy is Ga +0.00, Cr −0.45, Cl +0.03, F +0.00. That splits what two elements cause together equally between them, and would add up to the first part if second order were exact.", "Orbital moments are means over a site's atoms, projected on orthogonalised (Löwdin) atomic orbitals, in second variation, and positive where parallel to the atom's spin.", "The dipolar part is summed over the spin density of the run without spin–orbit coupling. It leaves out each atom's field on itself, taking an atom to be all the points that lie nearest to it. With touching spheres as the atoms, it would be −0.04 meV per magnetic atom, in place of −0.01.", "In its projected form, r²SCAN sees the spin density only along the direction that is being tested, so a tilt of the spins away from that direction has no exchange field.", "The finest k-mesh has 720 points, with a smearing of 0.05 eV. The directions are compared by their free energies at that smearing. The PAW data and the cutoff, of 627 eV, are the defaults of the DFT code.", "The remaining notes are on the crystal's structure and ground state.", "The magnetic order is in doubt, since the runs that ranked the orders may have filled the orbitals differently.", "In its magnetic order, a distortion strains the crystal by up to 0.8%, which is averaged out in the structure that is given."]}, "run_times": {"this_property": ["r²SCAN single point (10 atoms, 90 k-points, spin-polarised): 15 s on 4 vCPUs (Intel Xeon).", "NumPy and SciPy, dipolar sum over the spin density: 6 s on 4 vCPUs (Intel Xeon).", "r²SCAN single point with force-theorem magnetic anisotropy, continued from the converged state (10 atoms, 90 k-points, 720-point k-mesh for the non-self-consistent bands, spin-polarised): 2.6 min on 4 vCPUs (Intel Xeon).", "Together these used 12 vCPU-minutes."]}}